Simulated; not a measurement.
{"material": "amorphous Al₆₄B₂₁Zr₁₅ oxynitride with 14% N", "family": "silicate glasses and oxynitrides", "design": {"base": "Al", "second": "B", "second_percent": 21, "third": "Zr", "third_percent": 15, "fourth": null, "fourth_percent": 0, "nitrogen": 14}, "nominal_atomic_percent": {"Al": 25.89, "B": 8.5, "N": 8.34, "O": 51.21, "Zr": 6.07}, "method": "The learned potential PET-MAD-S 1.6 cooled 6 melts of about 100 atoms (starting temperature 3500 to 4200 K) at 96 to 120 K/ps, with its pressure corrected to DFT's, to 45% of their starting temperature, and then to 300 K in a few ps. r²SCAN+rVV10 then relaxed each glass's atoms and volume at 0 K. Springs kept the hot anions from pairing. So fast a quench leaves more disorder than a real glass has, and the composition may really crystallise or unmix. VASP then calculated the cells in r²SCAN+rVV10 at one k-point, without spin. A cell counts as relaxed if no force is over 0.15 eV/Å. A learned potential proposes how the ions follow a strain or a field, and directions in which it slides are pinned. That can leave one cell's modulus a fifth too high. The moduli are Voigt's averages, an upper bound. Neighbours are counted within 1.32 times the cation's usual distance to its three nearest anions, and their means are over the cations. The mean bond length averages each kind of bond's median. The formation energy is from the elements' crystals and molecules, whose runs had their own cutoff and k-meshes, with no correction. The electrons' responses are plain r²SCAN's. The spectrum is of independent electrons on a finer mesh, with the empty bands raised by HSE06's shift. Tauc's line is fitted where α is 30,000 to 200,000 per cm, and no gap is given where it ends well below the cells' lowest transitions. The index is at 633 nm, from ε∞ in a finite field, with that spectrum's dispersion.", "check_against_measurements": {"summary": "Against measurements on dense films and bulk glasses of oxides and oxynitrides, this method's mean error, and its root-mean-square error in a change, were: density 1% low and 5% (45 cases); Young's modulus 18% low and 21% (29 cases); index 1% high and 3% (34 cases); dielectric constant κ 3% low and 37% (76 cases); Tauc gap 13% low and 23% (31 cases, and 1 with no value). Over amorphous materials of all sorts, they were 1% high and 2% for 50 bond lengths, and 1% high and 13% for 53 coordination numbers. No formation energy or thermal conductivity was compared.", "properties": {"density": {"bar": "met", "least_change_taken_as_resolved": "12%"}, "Young's modulus": {"bar": "missed, with an error in a change of 21% (23% among films), against a bar of 11% and 64% for predicting no change", "least_change_taken_as_resolved": "26%"}, "refractive index": {"bar": "missed, with an error in a change of 4.1% among films, against a bar of 3.5% and 19% for predicting no change", "least_change_taken_as_resolved": "7%"}, "dielectric constant κ": {"bar": "missed, with an error in a change of 37% (45% among films), against a bar of 15% and 90% for predicting no change", "least_change_taken_as_resolved": "57%"}, "Tauc gap": {"bar": "missed, with an error in a change of 23%, against a bar of 9% and 39% for predicting no change", "least_change_taken_as_resolved": "26%"}, "mean bond length": {"bar": "missed, with an error in a change of 2.7% among films, against a bar of 2% and 22% for predicting no change", "least_change_taken_as_resolved": "4%"}, "mean coordination number": {"bar": "missed, with an error in a change of 13% (15% among films), against a bar of 10% and 69% for predicting no change", "least_change_taken_as_resolved": "17%"}}}, "caution": "Some of these results are doubtful; see the notes after them.", "density_g_per_cm3": {"mean": 3.415, "standard_error": 0.049, "cells": 6}, "youngs_modulus_gpa": {"mean": 135.183, "standard_error": 4.408, "cells": 6}, "refractive_index": {"mean": 1.801, "standard_error": 0.01, "cells": 4}, "static_dielectric_constant": {"mean": 9.477, "standard_error": 0.346, "cells": 4}, "tauc_gap_ev": {"mean": 4.667, "standard_error": 0.224, "cells": 4}, "mean_coordination": {"mean": 4.459, "standard_error": 0.044, "cells": 6}, "mean_bond_length_angstrom": {"mean": 1.828, "standard_error": 0.005, "cells": 6}, "formation_energy_ev_per_atom": {"mean": -2.846, "standard_error": 0.008, "cells": 6}, "reuss_lower_bound_on_youngs_modulus_gpa": 118.073, "neighbours": {"Al": {"N": {"number": 0.645, "median_distance_angstrom": 1.873}, "O": {"number": 3.897, "median_distance_angstrom": 1.813}}, "B": {"N": {"number": 0.902, "median_distance_angstrom": 1.425}, "O": {"number": 2.137, "median_distance_angstrom": 1.401}}, "N": {"Al": {"number": 2.0, "median_distance_angstrom": 1.873}, "B": {"number": 0.92, "median_distance_angstrom": 1.425}, "Zr": {"number": 0.56, "median_distance_angstrom": 2.129}}, "O": {"Al": {"number": 1.974, "median_distance_angstrom": 1.813}, "B": {"number": 0.356, "median_distance_angstrom": 1.401}, "Zr": {"number": 0.627, "median_distance_angstrom": 2.149}}, "Zr": {"N": {"number": 0.778, "median_distance_angstrom": 2.129}, "O": {"number": 5.333, "median_distance_angstrom": 2.149}}}, "spectrum": {"note": "Near and below the gap it includes the defect states that so fast a quench leaves.", "photon_energy_ev": [3.7, 4.2, 4.7, 5.2, 5.7, 6.2, 6.7, 7.2, 7.7], "epsilon_2": [0.0, 0.0, 0.018, 0.142, 0.377, 0.731, 1.084, 1.688, 2.109]}, "notes_on_the_results": {"known_limit": "Over the 6 cells of amorphous Al₆₄B₂₁Zr₁₅ oxynitride with 14% N, 3 of the 51 B atoms have only two neighbours. The learned potential's fast quench often leaves such atoms, so boron's coordination here, and the properties that depend on it, needn't be a real glass's.", "remarks": ["HSE06's highest filled and lowest empty levels at Γ, which may be a defect's, lie 4.87, 4.85, 4.58, 4.64 eV apart in the cells. It puts the six levels on each side of the gap 1.06 eV further apart, on average, than r²SCAN does.", "Tauc's line is fitted to the cells' mean r²SCAN spectrum of independent electrons, raised by that much, where α is 30,000 to 200,000 cm⁻¹. α first reaches 10,000 cm⁻¹ at 5.05 eV and 100,000 cm⁻¹ at 6.20 eV.", "The cells' own indices are 1.818, 1.813, 1.799, 1.775, and those cells' mean density is 3.379 g/cm³."]}, "run_times": ["melt and quench on the learned potential PET-MAD-S 1.6 (with VASP's single points, to correct its pressure), 6 runs (99 to 101 atoms): 2,576 to 4,483 s each on 4 vCPUs (AMD EPYC, Intel Xeon).", "r²SCAN+rVV10 relaxation in VASP, 6 runs (99 to 101 atoms): 207 to 498 s each on 16 vCPUs (AMD EPYC, Intel Xeon).", "r²SCAN response to a field in VASP, 4 runs (99 to 101 atoms): 538 to 859 s each on 16 vCPUs (AMD EPYC, Intel Xeon).", "r²SCAN+rVV10 force constants in VASP, 4 runs (99 to 101 atoms): 438 to 581 s each on 16 vCPUs (AMD EPYC, Intel Xeon).", "r²SCAN+rVV10 elastic constants in VASP, 6 runs (99 to 101 atoms): 534 to 822 s each on 16 vCPUs (AMD EPYC, Intel Xeon).", "HSE06 levels in VASP, 4 runs (99 to 101 atoms): 117 to 183 s each on 16 vCPUs (AMD EPYC).", "r²SCAN optical spectrum in VASP, 4 runs (99 to 101 atoms): 345 to 392 s each on 16 vCPUs (AMD EPYC, Intel Xeon)."]}